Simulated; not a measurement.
{"formula": "C4H4CdN4O6", "space_group": "P2_1/c", "property": "band gap", "method": {"name": "HSE06, without phonons or spin–orbit coupling, but for the values that name the coupling", "program": "dft", "known_error": "In our tests on crystals other than halides to which it gave 4 to 6 eV, HSE06 missed 14 measured band gaps by 0.4 eV on average, nearly always too narrow, and 28 edges of absorption by as much, either way."}, "structure": {"cell": {"a": 7.049, "b": 9.264, "c": 14.266, "beta": 118.25}, "sites": [["Cd", "4e", 0.1423, 0.0656, 0.2844], ["C", "4e", 0.1212, 0.0534, 0.5976], ["C", "4e", 0.1335, 0.0357, 0.9619], ["C", "4e", 0.1739, 0.0756, 0.5165], ["C", "4e", 0.1836, 0.0659, 0.0663], ["O", "4e", 0.023, 0.7025, 0.7494], ["O", "4e", 0.2657, 0.6287, 0.3101], ["O", "4e", 0.2695, 0.7446, 0.5905], ["O", "4e", 0.3615, 0.6458, 0.8255], ["O", "4e", 0.4218, 0.1937, 0.278], ["O", "4e", 0.4778, 0.1683, 0.4398], ["N", "4e", 0.0495, 0.0303, 0.1043], ["N", "4e", 0.0531, 0.0222, 0.4191], ["N", "4e", 0.2211, 0.7412, 0.7959], ["N", "4e", 0.4521, 0.7075, 0.1228], ["H", "4e", 0.2217, 0.0972, 0.6762], ["H", "4e", 0.2431, 0.0652, 0.9316], ["H", "4e", 0.3165, 0.1354, 0.5311], ["H", "4e", 0.3346, 0.1172, 0.12]], "relaxed_in": "r²SCAN+rVV10", "starting_structure": "a measured one from the Crystallography Open Database"}, "values": {"band_gap_eV": 4.26, "gap_type": "direct", "valence_top_at": "Γ", "conduction_bottom_at": "Γ", "least_direct_gap_eV": 4.26, "band_gap_with_spin_orbit_eV": 4.26}, "ground_state": {"method": "r²SCAN+rVV10", "program": "dft", "energy_above_hull_meV_per_atom": 601, "band_gap_eV": 2.87, "magnetic_order": "none"}, "notes_on_the_results": {"notes": ["Spin–orbit coupling doesn't change the gap in r²SCAN on this structure, and so is taken not to change HSE06's."]}, "run_times": {"this_property": ["HSE06 single point with band energies (76 atoms, 12 k-points, bands at 9 k-points): 60 s on 32 vCPUs (AMD EPYC).", "r²SCAN single point, 2 runs (76 atoms): 11 s (12 k-points) and 24 s (48 k-points) on 16 vCPUs (AMD EPYC).", "r²SCAN single point with band energies, 2 runs (76 atoms, 12 k-points): 25 s (bands at 32 k-points) and 34 s (bands at 55 k-points) on 16 vCPUs (AMD EPYC).", "r²SCAN+SOC single point with band energies (76 atoms, 12 k-points, with a search for the band edges over many further k-points): 2.6 min on 16 vCPUs (AMD EPYC).", "Together these used 99 vCPU-minutes.", "Of these, the runs added for a study of the band edges with spin–orbit coupling (methods run: r²SCAN, r²SCAN+SOC) used 67 vCPU-minutes.", "A calculation may also rest on runs that weren't added for it."]}}